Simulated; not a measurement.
{"formula": "HoCo2Ge2", "space_group": "I4/mmm", "property": "surface energy and work function", "of": {"face": "(0 0 1)", "termination": "half a plane of Ho, with Ge at 1.27 Å beneath it as cut"}, "method": {"name": "r²SCAN on a slab", "program": "our DFT code", "known_error": "In our r²SCAN tests on four faces of Fe and Ni, work functions were 0.25 to 1.0 eV too low, and Fe's mean surface energy matched measurement; other magnets' are untested."}, "notes": ["The slab was started in the crystal's magnetic order, and no other was tried at the face.", "The surface stress is rough: in our test on one face of a metal, it went from 0.8 to 1.9 N/m with the mesh and the thickness.", "The moments are sizes, for each element's outermost atoms, however deep those lie. Each is within a sphere whose radius is about 0.4 of its atom's shortest bond, so a change in that bond at the face changes the value by that alone.", "The cut leaves half of one plane on each side, and a face that ends in a whole plane can have very different values.", "The slab is bare and stoichiometric. A learned potential (PET-OMat) chose its cut and starting positions, from which r²SCAN relaxed it. A reconstruction may have been missed, and no other thickness was tried.", "The remaining notes are on the crystal's structure and ground state.", "Ho is calculated as trivalent, with its 4f electrons held in the core, so their moment and levels are left out. Its PAW file is pslibrary's, regenerated with an added f projector that was set by agreement with VASP.", "r²SCAN can give a metal moments that are too large, or that the real one lacks, and can choose the wrong order."], "caution": "The crystal's structure or ground state is in some doubt; see the notes after the results.", "structure": {"cell": {"a": 3.984, "c": 9.814}, "sites": [["Ho", "2a", 0, 0, 0], ["Co", "4d", 0, 0.5, 0.25], ["Ge", "4e", 0, 0, 0.3703]], "relaxed_in": "r²SCAN", "starting_structure": "a calculated one from the Materials Project", "slab": {"atoms": 60, "thickness_A": 14.7, "surface_cell": {"a": 5.57, "b": 11.39, "gamma": 90.0}}}, "values": {"surface_energy_J_per_m2": 1.52, "work_function_eV": 2.96, "tensile_surface_stress_averaged_over_directions_N_per_m": 0.4, "outer_atoms_move_out_from_slab_middle_A": {"Ho": -0.47}, "moment_within_spheres_of_topmost_atoms_μB": {"Co": 0.98}, "their_moment_within_spheres_in_the_crystal_μB": {"Co": 0.88}}, "ground_state": {"method": "r²SCAN", "program": "our DFT code", "energy_above_hull_meV_per_atom": 0, "magnetic_order_without_4f_moments": "antiferromagnetic"}, "notes_on_the_results": {"notes": ["The cut breaks 25.2 Ho–Co (3.16 Å), 25.2 Ho–Ge (3.06 to 3.12 Å) and 6.3 Ge–Ge (2.55 Å) bonds per nm², for the two new faces together.", "Another cut of this face gives 1.46 J/m², as the mean of its two sides.", "The remaining notes are on the crystal's structure and ground state.", "In its magnetic order, a distortion strains the crystal by up to 1.1%, which is averaged out in the structure that is given."]}, "run_times": {"this_property": ["The learned potential PET-OMat, first guess at the structure, which DFT may not use (10 atoms): 10 s on 4 vCPUs (AMD EPYC).", "The learned potential PET-OMat, screening and relaxations of candidate slabs, 3 runs (at most 96 atoms): from 63 s (1 face) to 4.1 min (12 faces) on 16 vCPUs (AMD EPYC), summing to 6.4 min.", "Our DFT code, r²SCAN relaxation in a fixed cell, 5 runs (spin-polarised, cell with vacuum): from 4.0 min (30 atoms, 49 k-points, 5 steps) to 17 min (60 atoms, 20 k-points, 8 steps) on 16 vCPUs (Intel Xeon), summing to 41 min.", "Our DFT code, r²SCAN single point, 10 runs (spin-polarised): from 88 s (10 atoms, 1,400 k-points) to 6.5 min (60 atoms, 50 k-points, cell with vacuum) on 16 vCPUs (Intel Xeon), summing to 36 min.", "Together these used 22 vCPU-hours.", "These runs were for 5 cuts of its faces together."]}}